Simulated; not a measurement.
{"material": "amorphous In₄₇Sn₃₁Ga₂₂ oxide", "family": "amorphous oxide semiconductors", "design": {"base": "In", "second": "Sn", "second_percent": 31, "third": "Ga", "third_percent": 22, "fourth": null, "fourth_percent": 0}, "nominal_atomic_percent": {"Ga": 8.29, "In": 17.7, "O": 62.34, "Sn": 11.68}, "method": "One cell of this glass, which learned potentials quenched from the melt and DFT then relaxed. One cell's values scatter about the glass's. Springs kept the hot anions from pairing. So fast a quench leaves more disorder than a real glass has, and the composition may really crystallise or unmix. VASP then calculated the cells in r²SCAN+rVV10 at one k-point, without spin. A cell counts as relaxed if no force is over 0.15 eV/Å. A learned potential proposes how the ions follow a strain or a field, and directions in which it slides are pinned. That can leave one cell's modulus a fifth too high. The moduli are Voigt's averages, an upper bound. Neighbours are counted within 1.32 times the cation's usual distance to its three nearest anions, and their means are over the cations. The mean bond length averages each kind of bond's median. The formation energy is from the elements' crystals and molecules, whose runs had their own cutoff and k-meshes, with no correction. The electrons' responses are plain r²SCAN's. ε∞ is from our DFT code, by perturbation theory on a 3×3×3 mesh, with the cells as VASP had relaxed them. The ions' part of κ is VASP's, with Born charges from a finite field at one k-point. The spectrum is VASP's, of independent electrons on a 3×3×3 mesh, with the empty bands raised by HSE06's shift. Tauc's line is fitted where α is 30,000 to 200,000 per cm, and no gap is given where it ends well below the cells' lowest transitions. The index is at 633 nm, from our DFT code's ε∞, with that spectrum's dispersion.", "check_against_measurements": {"summary": "Against measurements on dense films and bulk glasses of oxides and oxynitrides, this method's mean error, and its root-mean-square error in a change, were: density 1% low and 5% (45 cases); Young's modulus 18% low and 21% (29 cases); index 1% high and 3% (34 cases); dielectric constant κ 3% low and 37% (76 cases); Tauc gap 13% low and 23% (31 cases, and 1 with no value). Over amorphous materials of all sorts, they were 1% high and 2% for 50 bond lengths, and 1% high and 13% for 53 coordination numbers. No formation energy or thermal conductivity was compared. Those cases had ε∞ from VASP's finite field at one k-point, so the index and κ with our DFT code's ε∞ haven't been compared with measurements.", "properties": {"density": {"bar": "met", "least_change_taken_as_resolved": "12%"}, "Young's modulus": {"bar": "missed, with an error in a change of 21% (23% among films), against a bar of 11% and 64% for predicting no change", "least_change_taken_as_resolved": "26%"}, "refractive index": {"bar": "missed, with an error in a change of 4.1% among films, against a bar of 3.5% and 19% for predicting no change", "least_change_taken_as_resolved": "7%"}, "dielectric constant κ": {"bar": "missed, with an error in a change of 37% (45% among films), against a bar of 15% and 90% for predicting no change", "least_change_taken_as_resolved": "57%"}, "mean bond length": {"bar": "missed, with an error in a change of 2.7% among films, against a bar of 2% and 22% for predicting no change", "least_change_taken_as_resolved": "4%"}, "mean coordination number": {"bar": "missed, with an error in a change of 13% (15% among films), against a bar of 10% and 69% for predicting no change", "least_change_taken_as_resolved": "17%"}}}, "atoms_in_the_cell": {"Ga": 8, "In": 18, "O": 63, "Sn": 12}, "density_g_per_cm3": 6.484, "youngs_modulus_gpa": 120.01, "mean_coordination": 5.421, "mean_bond_length_angstrom": 2.088, "formation_energy_ev_per_atom": -1.823, "static_dielectric_constant": 13.631, "refractive_index": 2.128, "bulk_modulus_gpa": 115.737, "shear_modulus_gpa": 45.213, "electronic_dielectric_constant": 4.273, "hse06_gap_between_levels_at_gamma_ev": 2.011, "failures": [], "structure_from_the_learned_potential": {"cubic_cell_side_angstrom": 10.914, "positions_angstrom": {"Ga": [[5.979, 2.227, 8.165], [3.19, 4.481, 3.768], [5.843, 10.44, 4.821], [9.218, 10.177, 9.368], [6.097, 10.023, 8.717], [0.985, 4.717, 9.265], [2.174, 1.887, 4.445], [7.743, 8.145, 3.282]], "In": [[0.383, 6.56, 3.834], [4.722, 1.294, 2.135], [10.178, 8.434, 1.251], [1.71, 9.299, 9.618], [1.09, 1.144, 7.562], [4.814, 9.164, 0.828], [0.121, 3.934, 6.396], [9.159, 3.105, 3.882], [9.519, 7.143, 8.82], [4.884, 4.405, 10.846], [10.308, 1.92, 10.072], [10.33, 10.76, 3.638], [5.697, 2.359, 5.046], [5.58, 7.069, 8.225], [7.788, 0.345, 1.641], [3.779, 4.344, 7.83], [8.562, 0.922, 6.693], [5.419, 6.887, 4.995]], "O": [[6.597, 8.316, 1.75], [10.012, 4.995, 4.803], [1.516, 3.234, 3.286], [2.082, 4.88, 10.702], [4.211, 6.187, 6.636], [8.907, 3.612, 10.299], [5.584, 3.219, 1.616], [6.414, 8.735, 4.54], [2.316, 7.353, 2.978], [9.894, 2.265, 5.625], [3.062, 1.766, 0.897], [4.038, 10.789, 5.131], [4.892, 5.197, 3.914], [8.931, 6.703, 1.216], [3.585, 3.02, 9.497], [4.42, 5.717, 9.25], [8.561, 4.179, 2.204], [1.263, 10.242, 6.375], [3.908, 7.355, 0.473], [1.519, 0.315, 3.8], [3.222, 4.808, 1.903], [9.311, 5.136, 7.378], [3.84, 10.131, 2.416], [3.23, 8.328, 5.218], [7.155, 3.595, 4.344], [10.027, 0.721, 8.237], [1.734, 2.536, 6.113], [7.587, 6.272, 9.305], [7.815, 10.299, 8.213], [4.908, 2.969, 6.849], [2.01, 5.38, 4.917], [9.261, 1.35, 2.761], [3.107, 0.545, 7.841], [0.372, 3.132, 8.527], [9.451, 10.321, 5.474], [9.029, 7.82, 6.947], [1.723, 5.211, 7.616], [9.25, 0.319, 10.901], [6.267, 0.791, 3.484], [0.555, 7.414, 5.822], [7.731, 2.605, 7.636], [8.8, 9.557, 2.452], [3.549, 10.036, 10.259], [7.229, 6.326, 3.828], [6.774, 6.293, 6.556], [8.873, 8.548, 10.372], [6.539, 0.709, 6.115], [6.334, 5.629, 0.896], [2.511, 8.281, 7.898], [5.185, 9.071, 7.389], [0.447, 9.045, 2.991], [0.088, 3.148, 0.719], [6.053, 8.483, 9.869], [10.69, 9.039, 8.594], [1.306, 0.64, 9.753], [1.037, 8.073, 0.23], [5.427, 0.784, 9.12], [5.938, 0.138, 0.802], [9.352, 7.587, 4.24], [3.88, 2.565, 3.957], [10.543, 5.767, 9.944], [0.447, 5.73, 1.877], [6.182, 3.711, 9.294]], "Sn": [[2.256, 6.584, 1.095], [7.986, 4.303, 8.696], [2.438, 9.351, 3.531], [2.344, 6.812, 6.412], [1.935, 3.373, 1.313], [7.253, 7.288, 0.189], [10.56, 9.055, 6.506], [6.567, 4.686, 2.696], [9.786, 4.876, 0.798], [3.399, 1.058, 9.82], [8.566, 6.279, 5.633], [3.357, 9.804, 6.74]]}}, "structure_relaxed_by_dft": {"cubic_cell_side_angstrom": 10.9, "positions_angstrom": {"Ga": [[5.979, 2.2, 8.13], [3.188, 4.469, 3.78], [5.835, 10.431, 4.849], [9.207, 10.158, 9.348], [6.08, 10.006, 8.698], [0.982, 4.706, 9.265], [2.19, 1.868, 4.454], [7.738, 8.143, 3.28]], "In": [[0.375, 6.562, 3.823], [4.717, 1.287, 2.144], [10.155, 8.439, 1.238], [1.712, 9.272, 9.609], [1.079, 1.152, 7.544], [4.811, 9.154, 0.823], [0.155, 3.951, 6.372], [9.186, 3.113, 3.872], [9.504, 7.126, 8.802], [4.884, 4.379, 10.822], [10.299, 1.914, 10.063], [10.318, 10.75, 3.632], [5.701, 2.375, 5.035], [5.562, 7.047, 8.211], [7.777, 0.363, 1.642], [3.731, 4.319, 7.799], [8.559, 0.934, 6.675], [5.415, 6.872, 4.988]], "O": [[6.578, 8.305, 1.75], [10.0, 4.992, 4.786], [1.491, 3.212, 3.294], [2.091, 4.88, 10.697], [4.199, 6.168, 6.616], [8.916, 3.62, 10.268], [5.58, 3.207, 1.624], [6.399, 8.724, 4.543], [2.329, 7.338, 2.978], [9.929, 2.26, 5.618], [3.059, 1.769, 0.905], [4.019, 10.809, 5.129], [4.901, 5.173, 3.924], [8.917, 6.699, 1.232], [3.542, 3.016, 9.477], [4.427, 5.672, 9.218], [8.553, 4.163, 2.189], [1.248, 10.233, 6.351], [3.893, 7.353, 0.446], [1.516, 0.308, 3.782], [3.216, 4.809, 1.919], [9.32, 5.14, 7.37], [3.836, 10.12, 2.414], [3.218, 8.327, 5.205], [7.181, 3.59, 4.347], [10.012, 0.715, 8.22], [1.782, 2.557, 6.126], [7.572, 6.25, 9.293], [7.802, 10.292, 8.192], [4.913, 2.991, 6.83], [1.993, 5.368, 4.923], [9.252, 1.359, 2.76], [3.086, 0.538, 7.839], [0.375, 3.125, 8.514], [9.418, 10.317, 5.456], [8.987, 7.819, 6.938], [1.7, 5.227, 7.608], [9.233, 0.316, 10.891], [6.274, 0.785, 3.495], [0.547, 7.41, 5.818], [7.728, 2.63, 7.58], [8.78, 9.56, 2.447], [3.538, 10.023, 10.257], [7.23, 6.318, 3.82], [6.762, 6.253, 6.549], [8.852, 8.528, 10.354], [6.515, 0.73, 6.147], [6.318, 5.622, 0.899], [2.51, 8.266, 7.886], [5.169, 9.056, 7.358], [0.442, 9.021, 2.983], [0.093, 3.152, 0.713], [6.041, 8.463, 9.845], [10.686, 9.013, 8.577], [1.29, 0.629, 9.759], [1.033, 8.063, 0.239], [5.4, 0.777, 9.105], [5.931, 0.144, 0.799], [9.347, 7.595, 4.25], [3.882, 2.567, 3.949], [10.535, 5.774, 9.946], [0.451, 5.71, 1.88], [6.201, 3.641, 9.326]], "Sn": [[2.257, 6.575, 1.094], [7.969, 4.298, 8.676], [2.43, 9.334, 3.518], [2.34, 6.813, 6.401], [1.933, 3.371, 1.326], [7.239, 7.272, 0.188], [10.524, 9.047, 6.49], [6.571, 4.673, 2.694], [9.776, 4.875, 0.798], [3.376, 1.057, 9.815], [8.556, 6.268, 5.627], [3.34, 9.8, 6.728]]}}, "run_times": ["r²SCAN response to a field in our DFT code, 4 runs (98 to 101 atoms): 28 to 30 s each on one H100."]}